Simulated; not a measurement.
{"series": "Slip in L1₂ Ni3Fe", "what_changes": "the fault or slip", "about": "These values are gathered from the members' own records, and the series may have further members that aren't given here. A pair of members is compared in the methods that have both. The methods disagree on it if two put it in opposite orders, each by more than any stated margin, and it's otherwise too close to tell if one is within that margin. Signs are counted likewise. A percentage is null where the mean size is within the margin. Agreement between methods doesn't show that they're right.", "quantities": [{"quantity": "the highest energy on the straight path, in mJ/m²", "methods_and_checks": ["The energy of slip hasn't been checked against measurements."], "members": [{"member": "slip by 1/2[1 -1 0] on (1 1 1)"}, {"member": "slip by 1/2[1 1 0] on (0 0 1)"}, {"member": "slip by 1/6[1 1 -2] on (1 1 1)"}]}]}